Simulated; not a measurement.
{"formula": "ZnFe2O4", "space_group": "Fd-3m", "property": "magnetic ordering temperature, exchange couplings and magnons", "method": {"name": "r²SCAN+U (U = 2.5 eV on Fe) fit to collinear orders' energies, with a classical Monte Carlo", "program": "The DFT code and UppASD 6.0.2", "known_error": "On oxides and fluorides with a U it was mostly too low, and came within a quarter of the measured ordering temperature for 7 of 9 in our first test but only 1 of 11 in a second, where it gave 0.1 to 2 times the measured one, and it was far too high for a ferromagnetic iodide."}, "notes": ["These values belong to the calculated collinear order, which may well not be the real one, and another order would have others.", "The couplings are from the energies of collinear orders, with the relaxed crystal held. 11 runs were made, in cells of up to 28 atoms. The k-meshes have 32 to 64 points.", "The model leaves out anisotropy, which can hold a collinear order against a small gain.", "The Curie–Weiss temperature is much rougher than an ordering temperature, and can have the wrong sign where couplings compete.", "A coupling's neighbours are the number of such pairs that an atom of its first site has, on average.", "With the same couplings, quantum spins S would have mean-field and Curie–Weiss temperatures (S + 1)/S times as large as these classical ones.", "With a U the couplings and magnons may still be too strong. Classical spins order too low, which can hide that in the temperature.", "The remaining notes are on the crystal's structure and ground state.", "In our tests on oxides, the gap in r²SCAN with a U missed measured ones by 0.5 eV on average, and was about as often too wide as too narrow.", "r²SCAN+U can choose the wrong magnetic order, or give one to a crystal that really has none."], "caution": "Some of these results are doubtful; see the notes after them.", "structure": {"origin_choice": 2, "cell": {"a": 8.449}, "sites": [["Zn", "8a", 0.125, 0.125, 0.125], ["Fe", "16d", 0.5, 0.5, 0.5], ["O", "32e", 0.26, 0.26, 0.26]], "relaxed_in": "r²SCAN+U (U = 2.5 eV on Fe)", "starting_structure": "a measured one from the Crystallography Open Database"}, "values": {"neel_temperature_K": null, "mean_field_temperature_K": null, "curie_weiss_temperature_K": -12, "model_keeps_the_order": false, "magnon_bandwidth_meV": null, "mean_spins_with_what_they_induce_μB": {"Fe": 5.0}, "chief_couplings": [{"pair": "Fe–Fe", "distance_Å": 2.99, "neighbours": 6, "spins": "33% opposed", "J_meV": 2.75}, {"pair": "Fe–Fe", "distance_Å": 5.17, "neighbours": 12, "spins": "67% opposed", "J_meV": -0.15}, {"pair": "Fe–Fe", "distance_Å": 5.97, "neighbours": 6, "spins": "67% opposed", "J_meV": -1.56}, {"pair": "Fe–Fe", "distance_Å": 5.97, "neighbours": 6, "spins": "67% opposed", "J_meV": -0.92}, {"pair": "Fe–Fe", "distance_Å": 6.68, "neighbours": 12, "spins": "33% opposed", "J_meV": -0.25}]}, "measured": ["The measured magnetic order is antiferromagnetic, with k = (1/2, 1, 0), at 6 K, by neutron scattering, on a single crystal (Dronova et al., Proceedings of the National Academy of Sciences of the United States of America, 2022).", "The measured Néel temperature is 9.9 K, from magnetic susceptibility and heat capacity, on single crystals (Dronova et al., Proceedings of the National Academy of Sciences of the United States of America, 2022).", "The measured Weiss temperature is about −25 K, the lowest of crystals that differ in disorder, from the magnetic susceptibility (Dronova et al., Proceedings of the National Academy of Sciences of the United States of America, 2022).", "A real order can be non-collinear, or repeat over a longer distance than any of the few arrangements that are calculated.", "A measured Weiss temperature is the intercept of a fit, and depends on the range that is fitted and on the crystal field as well as on the exchange.", "Measured: Curie-Weiss temperature -25 K (roughly, the lowest of crystals that differ in disorder, from the magnetic susceptibility).", "Measured: Curie-Weiss temperature 100 K (spinel, approximate value, magnetic susceptibility)."], "ground_state": {"method": "r²SCAN+U", "program": "dft", "energy_above_hull_meV_per_atom": 0, "magnetic_order": "antiferromagnetic"}, "notes_on_the_results": {"notes": ["They are fitted to E = −Σ J e·e over pairs of unit vectors, so a positive J favours parallel spins. There are 5 couplings, out to 6.7 Å, which take in those of longer bonds. The fit misses the energies by 0.06 meV per spin, where those energies span 14 meV per spin.", "All of one atom's couplings add up to: Fe +10.1 meV. In such a sum each counts as positive where it favours this order. In the model, parallel spins lie 6.6 meV per spin above this order, with the structure held.", "Cooled in UppASD, the model ends in a spiral or canted state, 1.1 meV per spin below this order. That gain is 18.3% of the cooled state's energy. In that state the Fe–Fe pairs at 2.99 Å that are opposed in this order have a mean cosine of +0.50, and the Fe–Fe pairs at 5.97 Å that are opposed in this order have a mean cosine of −0.24.", "In a classical Monte Carlo (UppASD) the cooled state orders at 11 K, against 49 K in mean field. Since that state isn't the collinear order that was calculated, neither of its temperatures is given as a value. Many other orders have almost the same energy, and the order in which the simulated sample began may only be frozen in, so the Monte Carlo's figure is an upper bound."]}, "run_times": {"this_property": ["r²SCAN+U single point, 9 runs (spin-polarised): from 12 s (14 atoms, 4×4×4 k-mesh) to 75 s (28 atoms, 36 k-points) on 4 vCPUs, summing to 4.0 min.", "r²SCAN+U single point, 2 runs (28 atoms, 32 k-points, spin-polarised): 27 to 36 s each on 16 vCPUs (AMD EPYC).", "UppASD, classical Heisenberg Monte Carlo temperature scan with the model's ground state (8 spins and 168 couplings per cell, supercells of some thousands of spins): 28 s on 16 vCPUs (AMD EPYC).", "Together these used 40 vCPU-minutes."]}}